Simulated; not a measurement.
{"formula": "PdGa6", "space_group": "Cmcm", "property": "electric field gradients and quadrupole couplings", "method": {"name": "r²SCAN", "program": "our DFT code", "known_error": "In our tests on 74 crystals, 83 quadrupole couplings of various elements lay typically 10% from the measured ones, and within 25% four times in five, though small ones can be far off."}, "notes": ["The gradients are for atoms at rest. Vzz is the tensor's principal value of largest size. A coupling is the size of eQVzz/h, for the isotope's tabulated quadrupole moment Q (Stone, IAEA, INDC(NDS)-0833, 2021). A site's number counts its element's sites in the structure's order.", "The gradient at Pd is what is left of large parts that cancel. In our repeats of gradients over 0.3 × 10²¹ V/m² that passed our other checks, our DFT code's and VASP's sizes differed by over a quarter at 3 of 36 sites of Pd and 12 of 55 of Pt."], "caution": "Some of these results are doubtful; see the notes after them.", "structure": {"cell": {"a": 6.9, "b": 8.66, "c": 8.226}, "sites": [["Pd", "4c", 0, 0.1065, 0.25], ["Ga", "8e", 0.2003, 0, 0], ["Ga", "8f", 0, 0.3101, 0.0171], ["Ga", "8g", 0.1995, 0.7975, 0.25]], "relaxed_in": "r²SCAN", "starting_structure": "a calculated one from the Alexandria database"}, "values": {"sites": {"Pd": {"Vzz_1e21_V_per_m2": -3.38, "asymmetry": 0.01, "isotope": "105Pd", "quadrupole_coupling_size_MHz": 53.9, "highest_NQR_line_MHz": 16.2}, "Ga1": {"Vzz_1e21_V_per_m2": 2.5, "asymmetry": 0.77, "Vzz_axis": "at 54° to its shortest bond (to Pd)", "isotope": "69Ga", "quadrupole_coupling_size_MHz": 10.3, "highest_NQR_line_MHz": 5.66}, "Ga2": {"Vzz_1e21_V_per_m2": -2.78, "asymmetry": 0.73, "Vzz_axis": "towards a neighbouring Pd", "isotope": "69Ga", "quadrupole_coupling_size_MHz": 11.5, "highest_NQR_line_MHz": 6.24}, "Ga3": {"Vzz_1e21_V_per_m2": 3.88, "asymmetry": 0.31, "Vzz_axis": "at 88° to its shortest bond (to Pd)", "isotope": "69Ga", "quadrupole_coupling_size_MHz": 16.0, "highest_NQR_line_MHz": 8.14}}}, "ground_state": {"method": "r²SCAN", "program": "our DFT code", "energy_above_hull_meV_per_atom": 64, "magnetic_order": "none"}, "notes_on_the_results": {"notes": ["By Löwdin's projections, Ga1's p orbital along the axis of Vzz holds 0.64 electrons, and the two across it 0.70 each on average; Ga2's p orbital along the axis of Vzz holds 0.67 electrons, and the two across it 0.61 each on average; Ga3's p orbital along the axis of Vzz holds 0.59 electrons, and the two across it 0.67 each on average. These counts move charge from anions to cations, so they compare only between sites with like neighbours, and to about 0.03 electron. In our tests an imbalance of under 0.2 electron followed the gradient poorly.", "At Pd, a coarser mesh of k-points may change the gradient by up to a quarter, or by 0.04 × 10²¹ V/m² where it is small."]}, "run_times": {"this_property": ["Our DFT code, r²SCAN single point with electric field gradients, 2 runs (14 atoms): 10 s (360 k-points) and 23 s (810 k-points) on 16 vCPUs.", "Our DFT code, r²SCAN single point (14 atoms, 360 k-points): 17 s on 16 vCPUs (AMD EPYC).", "Together these used 13 vCPU-minutes."]}}